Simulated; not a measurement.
{"formula": "Ni2CuSb", "space_group": "Fm-3m", "property": "barrier to an atom's migration", "of": {"atom": "Ni", "mechanism": "vacancy", "path": "the easiest"}, "method": {"name": "a search for hops in the learned potential PET-MAD, which gave no path to be calculated in r²SCAN", "program": "UPET 0.3.1 and ASE 3.30", "known_error": "For vacancies in eight pure metals in our tests, plain r²SCAN missed measured barriers by 0.12 eV on average."}, "notes": ["Within one search, any second potential only recalculates the energies, with no atom moved, and its figures aren't given here.", "The values leave out spin–orbit coupling."], "structure": {"cell": {"a": 5.924}, "sites": [["Ni", "8c", 0.25, 0.25, 0.25], ["Cu", "4a", 0, 0, 0], ["Sb", "4b", 0.5, 0.5, 0.5]], "relaxed_in": "r²SCAN", "starting_structure": "a calculated one from the Materials Project"}, "values": {"barrier_eV": null}, "ground_state": {"method": "r²SCAN", "program": "dft", "energy_above_hull_meV_per_atom": 67, "magnetic_order": "none"}, "notes_on_the_results": {"notes": ["No barrier is given, since the perfect crystal is unstable in the learned potential PET-MAD: relaxed from small random shifts, its atoms end up to 0.6 Å from their sites, and its energy falls by 5 meV per atom, which is too far for the search to follow hops between those sites. That rests on structures that the potential relaxed and DFT didn't."]}, "run_times": {"this_property": ["The learned potential PET-MAD, relaxations and nudged elastic bands for a vacancy's hops, unfinished (63 atoms): 50 s on 16 vCPUs (AMD EPYC)."]}}